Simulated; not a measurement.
{"material": "amorphous B₀.₇Al₀.₃O₁.₅ on Si", "family": "amorphous insulators on silicon, germanium and other cubic channels", "design": {"channel": "Si", "host": "B", "guest": "Al", "share": 0.3, "nitrogen": 0}, "what": "one cell of amorphous B₀.₇Al₀.₃O₁.₅", "formula": "Al15B35O75", "method": "Quenched from the melt with the learned potential PET-MAD, which also gave the vibrations, and relaxed with its cell in r²SCAN (our DFT code). The gap with vibrations is from one snapshot, so its difference from the gap at rest is noisy. A gap is at Γ. It passes over one filled level for every 20 anions, and up to as many empty ones that are spread over fewer than ten atoms. The optical permittivity is from r²SCAN in VASP.", "check_against_measurements": {"summary": "This method failed its check, against internal photoemission from one group on 12 channels and photoemission from seven groups on silicon. Between channels, a change in the insulator's conduction edge over the channel's valence edge was 0.68 eV off (root mean square), where 0.5 was allowed and predicting no change gives 0.70. A change of insulator was 0.69 eV off for electrons, against 0.64, and 0.87 for holes, against 0.92. Without silica, both were about twice as far off as predicting no change. Against internal photoemission, the conduction edges of insulators other than silica lay 0.5 eV too low on silicon, on average, and 0.5 eV too high on germanium. Barriers for holes were 0.7 eV too high on average, and Al₂O₃'s and HfO₂'s on silicon 0.9 to 2.3 eV too high. Nine of the alloy channels weren't compared, SiGe among them. The channel's gap, which the barrier for electrons subtracts, is unchecked, as are the density, the permittivity and the bonds.", "properties": {}}, "caveats": ["By our own rule, a cell is partly crystallised if its cations' strongest Bragg peak is over half a perfect crystal's. Glassy ones have 0.15 to 0.4 of it, and some lie between.", "The hybrid's gaps of these glasses can miss those of real films by about 2 eV either way. Silica's is 9.9 eV against a measured 8.9 (Afanas'ev and Stesmans, 2000)."], "quench_ps": 14.1, "partly_crystallised": false, "density_g_cm3": 2.136, "optical_permittivity_zz": 2.226, "gap_ev": {"r2scan": 5.47, "hse06": 6.628, "dielectric_dependent_pbe0": 9.421, "dielectric_dependent_pbe0_with_vibrations": 9.036}, "cations": {"Al": {"anions_around": 4.467, "median_bond_angstrom": 1.807}, "B": {"anions_around": 3.0, "median_bond_angstrom": 1.37}}, "largest_force_left_ev_angstrom": 0.047, "structure_from_learned_potential": {"lattice_angstrom": [[11.884, 0.0, 0.0], [0.0, 11.884, 0.0], [0.0, 0.0, 11.884]], "sites_fractional": [["B", 0.6625, 0.7119, 0.5459], ["O", 0.7089, 0.5663, 0.4099], ["O", 0.1099, 0.5774, 0.4965], ["O", 0.1015, 0.8333, 0.6079], ["O", 0.3313, 0.4854, 0.828], ["O", 0.9041, 0.5654, 0.2667], ["O", 0.3224, 0.2926, 0.8772], ["B", 0.388, 0.5853, 0.8059], ["O", 0.5975, 0.9103, 0.0684], ["O", 0.3393, 0.4396, 0.2947], ["O", 0.2805, 0.6344, 0.4074], ["O", 0.0653, 0.624, 0.0968], ["O", 0.1253, 0.0545, 0.2515], ["O", 0.931, 0.0367, 0.216], ["B", 0.3105, 0.9722, 0.9979], ["O", 0.2882, 0.081, 0.9903], ["B", 0.0622, 0.5922, 0.9903], ["B", 0.0248, 0.0992, 0.2119], ["B", 0.744, 0.3768, 0.0383], ["B", 0.8155, 0.6482, 0.6616], ["O", 0.5078, 0.1322, 0.9233], ["B", 0.2116, 0.8427, 0.6152], ["B", 0.3095, 0.8083, 0.1252], ["Al", 0.0045, 0.5932, 0.7971], ["B", 0.6489, 0.0033, 0.1123], ["B", 0.8488, 0.0199, 0.51], ["B", 0.0661, 0.5057, 0.5756], ["O", 0.2792, 0.7275, 0.0573], ["O", 0.023, 0.2438, 0.4326], ["Al", 0.6727, 0.0804, 0.3427], ["Al", 0.8019, 0.4843, 0.3284], ["B", 0.6184, 0.1326, 0.9443], ["O", 0.4854, 0.3984, 0.9178], ["O", 0.9817, 0.746, 0.7961], ["B", 0.6757, 0.6887, 0.964], ["B", 0.1622, 0.5995, 0.3964], ["Al", 0.3704, 0.5215, 0.4222], ["O", 0.5352, 0.7935, 0.2182], ["O", 0.9211, 0.1056, 0.5353], ["O", 0.4527, 0.8691, 0.3837], ["B", 0.3099, 0.9452, 0.7913], ["O", 0.0954, 0.0585, 0.4508], ["Al", 0.5028, 0.4316, 0.2536], ["O", 0.6411, 0.6069, 0.8934], ["B", 0.1504, 0.0218, 0.3562], ["O", 0.9706, 0.5302, 0.9407], ["Al", 0.8396, 0.9234, 0.2261], ["O", 0.7852, 0.4698, 0.0883], ["O", 0.5098, 0.5342, 0.3661], ["O", 0.0235, 0.4034, 0.5428], ["B", 0.9688, 0.3478, 0.4581], ["B", 0.2262, 0.4217, 0.2699], ["O", 0.2369, 0.9432, 0.3691], ["Al", 0.0376, 0.6007, 0.2374], ["Al", 0.9205, 0.4321, 0.0416], ["O", 0.3361, 0.7863, 0.2447], ["O", 0.945, 0.956, 0.7403], ["O", 0.8755, 0.9073, 0.5381], ["O", 0.28, 0.8198, 0.5221], ["B", 0.3768, 0.3917, 0.8743], ["O", 0.3383, 0.06, 0.7687], ["O", 0.1143, 0.6996, 0.332], ["B", 0.0199, 0.8129, 0.8881], ["B", 0.5979, 0.5547, 0.7999], ["O", 0.3787, 0.0325, 0.5725], ["O", 0.0353, 0.3956, 0.1198], ["O", 0.6643, 0.4717, 0.7521], ["O", 0.3513, 0.4319, 0.5313], ["B", 0.8098, 0.8429, 0.4549], ["Al", 0.3406, 0.2919, 0.5285], ["O", 0.3226, 0.211, 0.6447], ["O", 0.6964, 0.1621, 0.8672], ["O", 0.4871, 0.4423, 0.1123], ["O", 0.638, 0.3425, 0.0231], ["O", 0.5282, 0.2873, 0.3031], ["B", 0.473, 0.1948, 0.3603], ["O", 0.8786, 0.3824, 0.4026], ["O", 0.9224, 0.1506, 0.8181], ["Al", 0.3564, 0.9399, 0.4667], ["O", 0.5274, 0.0966, 0.364], ["B", 0.0125, 0.1386, 0.4714], ["O", 0.1868, 0.3249, 0.2246], ["O", 0.8355, 0.3133, 0.9898], ["B", 0.6518, 0.2984, 0.2937], ["O", 0.3281, 0.9062, 0.8987], ["O", 0.6997, 0.9949, 0.2216], ["O", 0.8177, 0.8346, 0.1151], ["B", 0.8445, 0.808, 0.0093], ["O", 0.5649, 0.6641, 0.5019], ["B", 0.4466, 0.8215, 0.2825], ["O", 0.7765, 0.7407, 0.9429], ["O", 0.1284, 0.8379, 0.8991], ["Al", 0.369, 0.1585, 0.8976], ["O", 0.6714, 0.408, 0.2709], ["O", 0.8309, 0.3649, 0.7723], ["B", 0.9328, 0.0531, 0.7788], ["O", 0.7199, 0.2142, 0.3092], ["O", 0.8953, 0.7058, 0.6089], ["O", 0.0276, 0.2057, 0.168], ["O", 0.6576, 0.0986, 0.0533], ["O", 0.4947, 0.577, 0.759], ["O", 0.9434, 0.8492, 0.9659], ["O", 0.322, 0.9195, 0.1001], ["O", 0.7034, 0.6654, 0.6434], ["B", 0.778, 0.4619, 0.7561], ["Al", 0.9655, 0.8265, 0.658], ["O", 0.1489, 0.5063, 0.3044], ["B", 0.6006, 0.5869, 0.4242], ["Al", 0.2377, 0.7803, 0.3713], ["O", 0.3401, 0.6848, 0.8248], ["Al", 0.2357, 0.7346, 0.914], ["O", 0.8456, 0.8461, 0.3494], ["O", 0.3744, 0.2178, 0.4099], ["O", 0.8466, 0.5622, 0.7395], ["B", 0.0827, 0.3063, 0.1716], ["O", 0.6094, 0.7109, 0.0565], ["O", 0.7513, 0.0332, 0.4549], ["B", 0.3461, 0.1013, 0.6549], ["B", 0.5346, 0.3983, 0.0198], ["Al", 0.8119, 0.2463, 0.8561], ["O", 0.7105, 0.7975, 0.4892], ["O", 0.0698, 0.534, 0.6847], ["B", 0.5838, 0.805, 0.114], ["O", 0.2689, 0.881, 0.7095], ["O", 0.1306, 0.6204, 0.9035]]}, "structure_after_r2scan": {"lattice_angstrom": [[11.214, -0.048, 0.041], [-0.048, 12.024, -0.044], [0.041, -0.044, 11.432]], "sites_fractional": [["B", 0.6686, 0.7182, 0.5492], ["O", 0.7189, 0.5376, 0.4656], ["O", 0.0911, 0.5682, 0.4951], ["O", 0.1435, 0.8219, 0.5624], ["O", 0.3245, 0.4917, 0.8525], ["O", 0.8934, 0.551, 0.2871], ["O", 0.3048, 0.2985, 0.8975], ["B", 0.3912, 0.5836, 0.8186], ["O", 0.5789, 0.8986, 0.0479], ["O", 0.3404, 0.4527, 0.311], ["O", 0.2768, 0.6431, 0.4314], ["O", 0.0357, 0.6431, 0.1005], ["O", 0.1313, 0.0755, 0.2511], ["O", 0.9291, 0.0527, 0.1955], ["B", 0.3203, 0.9779, 0.0178], ["O", 0.3, 0.0861, 0.0174], ["B", 0.048, 0.6058, 0.9925], ["B", 0.028, 0.1156, 0.2], ["B", 0.7484, 0.3519, 0.0366], ["B", 0.8364, 0.6578, 0.6439], ["O", 0.5053, 0.14, 0.8883], ["B", 0.2544, 0.8512, 0.606], ["B", 0.3167, 0.812, 0.1494], ["Al", 0.0208, 0.5984, 0.7887], ["B", 0.6335, 0.9934, 0.0898], ["B", 0.8109, 0.0079, 0.5121], ["B", 0.0991, 0.4924, 0.5799], ["O", 0.2851, 0.7309, 0.0791], ["O", 0.0336, 0.2171, 0.4527], ["Al", 0.6134, 0.0435, 0.3493], ["Al", 0.8079, 0.4613, 0.3666], ["B", 0.621, 0.1286, 0.9131], ["O", 0.4868, 0.3932, 0.9272], ["O", 0.0076, 0.7542, 0.772], ["B", 0.684, 0.6771, 0.9479], ["B", 0.1568, 0.6079, 0.4008], ["Al", 0.3655, 0.5262, 0.451], ["O", 0.5518, 0.7825, 0.2145], ["O", 0.8787, 0.1025, 0.5278], ["O", 0.4966, 0.9129, 0.3632], ["B", 0.3069, 0.9524, 0.8029], ["O", 0.0515, 0.0248, 0.4374], ["Al", 0.5027, 0.4251, 0.2782], ["O", 0.6643, 0.5824, 0.8857], ["B", 0.1379, 0.0188, 0.3513], ["O", 0.9591, 0.5422, 0.9307], ["Al", 0.8322, 0.942, 0.2064], ["O", 0.7872, 0.4422, 0.0952], ["O", 0.5159, 0.5199, 0.3993], ["O", 0.0996, 0.3754, 0.5392], ["B", 0.0018, 0.3254, 0.4778], ["B", 0.2267, 0.4363, 0.2712], ["O", 0.2326, 0.9484, 0.3715], ["Al", 0.0217, 0.6119, 0.246], ["Al", 0.9238, 0.4292, 0.0225], ["O", 0.3506, 0.7923, 0.2717], ["O", 0.0088, 0.9656, 0.7025], ["O", 0.8653, 0.9027, 0.5334], ["O", 0.3409, 0.8433, 0.5195], ["B", 0.3686, 0.3939, 0.8918], ["O", 0.3022, 0.0677, 0.7814], ["O", 0.1064, 0.7076, 0.3429], ["B", 0.0259, 0.8273, 0.8701], ["B", 0.609, 0.5423, 0.7871], ["O", 0.3384, 0.051, 0.5771], ["O", 0.0558, 0.4032, 0.0886], ["O", 0.6757, 0.4712, 0.718], ["O", 0.3226, 0.4411, 0.5597], ["B", 0.8119, 0.8397, 0.4362], ["Al", 0.2544, 0.3136, 0.5491], ["O", 0.2502, 0.2159, 0.6598], ["O", 0.7086, 0.1582, 0.8366], ["O", 0.4983, 0.4304, 0.1304], ["O", 0.6374, 0.3109, 0.0308], ["O", 0.5039, 0.2855, 0.3367], ["B", 0.4207, 0.2092, 0.3867], ["O", 0.9038, 0.3755, 0.4467], ["O", 0.9482, 0.151, 0.7855], ["Al", 0.3743, 0.9811, 0.4487], ["O", 0.4612, 0.101, 0.3857], ["B", 0.9864, 0.1152, 0.4711], ["O", 0.1927, 0.3379, 0.2234], ["O", 0.8445, 0.3079, 0.9654], ["B", 0.6354, 0.2742, 0.3272], ["O", 0.3384, 0.9158, 0.9121], ["O", 0.6757, 0.9935, 0.2083], ["O", 0.8129, 0.8544, 0.0883], ["B", 0.8388, 0.8264, 0.978], ["O", 0.5643, 0.6607, 0.5248], ["B", 0.4712, 0.8308, 0.286], ["O", 0.782, 0.7403, 0.9195], ["O", 0.1329, 0.8423, 0.9154], ["Al", 0.3569, 0.1651, 0.9034], ["O", 0.6778, 0.3794, 0.3081], ["O", 0.8515, 0.3655, 0.7413], ["B", 0.975, 0.057, 0.7449], ["O", 0.6833, 0.1769, 0.3335], ["O", 0.9211, 0.7055, 0.5792], ["O", 0.031, 0.2203, 0.1531], ["O", 0.6547, 0.081, 0.0217], ["O", 0.4963, 0.5641, 0.7574], ["O", 0.9288, 0.8803, 0.918], ["O", 0.3282, 0.9221, 0.1223], ["O", 0.7223, 0.6975, 0.6538], ["B", 0.7964, 0.4621, 0.7249], ["Al", 0.9943, 0.8281, 0.6258], ["O", 0.1476, 0.5222, 0.2968], ["B", 0.6063, 0.5697, 0.4641], ["Al", 0.2338, 0.791, 0.4038], ["O", 0.3541, 0.6877, 0.8377], ["Al", 0.2451, 0.7402, 0.9301], ["O", 0.8531, 0.8621, 0.3298], ["O", 0.3173, 0.2413, 0.4294], ["O", 0.8673, 0.5637, 0.7131], ["B", 0.0935, 0.3182, 0.1543], ["O", 0.6092, 0.7021, 0.0385], ["O", 0.7009, 0.004, 0.4695], ["B", 0.2964, 0.1144, 0.6625], ["B", 0.5386, 0.3815, 0.0325], ["Al", 0.8288, 0.2445, 0.8243], ["O", 0.7151, 0.7754, 0.4582], ["O", 0.0972, 0.5133, 0.6934], ["B", 0.5847, 0.7956, 0.0998], ["O", 0.2759, 0.8787, 0.7191], ["O", 0.1326, 0.6304, 0.9108]]}, "run_times": ["r²SCAN and HSE06 on the channel's crystal in our DFT code (8 atoms): 26 s on 16 vCPUs (Intel Xeon).", "melt, quench and vibrations of the glass with PET-MAD, 6 runs (125 atoms): 2,327 to 3,425 s each on 4 vCPUs (AMD EPYC).", "r²SCAN relaxation of the glass in our DFT code, 6 runs (125 atoms): 206 to 721 s each on 16 vCPUs (AMD EPYC, Intel Xeon).", "levels of the glass in our DFT code, once with HSE06 and twice with dielectric-dependent PBE0, 6 runs (125 atoms): 221 to 334 s each on 16 vCPUs (AMD EPYC).", "melt and quench of the insulator on the channel with PET-MAD, 10 runs (244 atoms): 514 to 1,695 s each on 16 vCPUs (AMD EPYC, Intel Xeon).", "r²SCAN relaxation of the stack in our DFT code, 10 runs (244 atoms): 116 to 311 s each on 16 vCPUs (AMD EPYC, Intel Xeon)."]}